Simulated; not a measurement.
{"formula": "ScGa", "space_group": "I4_1/amd", "property": "orbital make-up of the electronic states", "method": {"name": "r²SCAN, with Löwdin's projections of the states", "program": "our DFT code", "known_error": "In our tests on 61 crystals, our DFT code and VASP agreed within 0.05 eV on a centre and 1 point on a share nine times in ten, but another choice of orbitals often changes a share by 10 to 60% of itself, and typically moves a centre by 0.1 eV, or by 0.3 for an early metal's d and 0.7 for a metal's p."}, "notes": ["Our DFT code projects the states on free atoms' orbitals, made orthogonal by Löwdin's method, and our own script averages over energy, so counts and shares are approximate.", "A shell's centre is the mean energy of the middle 80% of its filled states, over all its element's atoms, and its marks are the means around their 10% and 90% points. Its count includes its share of the bonds, so a formally empty shell has one too.", "Energies are from the Fermi level, and states are counted down to −17 eV. A shell may have gaps between its marks, so its centre is a mean and needn't be a level. Weight in a distant band can pull a mark far out, and the centre too.", "Densities of states are of both spins, and are converged to about 5%, except beside narrow peaks and in dips. Those at the Fermi level are averaged over about 0.1 eV, so beside a steep edge they take in its tail.", "The rest of the states lies in shells that aren't named, such as most elements' outer s, or in no orbital, as between the atoms. Most metals' empty p shells aren't projected on, so their neighbours' counts and shares take in part of that weight.", "The d shell of Sc is wide enough to take in part of the neighbours' states, so its weight in the filled states and at the Fermi level can be too high."], "values": {"filled_shells": {"Sc 3d": {"electrons_per_atom": 1.7, "centre_eV": -1.47, "lower_mark_eV": -5.2, "upper_mark_eV": -0.2}, "Ga 4s": {"electrons_per_atom": 1.1, "centre_eV": -6.46, "lower_mark_eV": -8.7, "upper_mark_eV": -3.1}, "Ga 4p": {"electrons_per_atom": 2.6, "centre_eV": -2.22, "lower_mark_eV": -6.1, "upper_mark_eV": -0.6}}, "states_at_the_fermi_level_per_eV_per_atom": 0.72, "mean_states_per_eV_per_atom_in_ranges_from_the_fermi_level": {"−1.5 to 0 eV": 0.76, "−0.3 to 0 eV": 0.58, "0 to 0.3 eV": 0.89, "0 to 1.5 eV": 0.65}, "shares_at_the_fermi_level_percent": {"Sc 3d": 75, "Ga 4p": 20, "Ga 4s": 1, "the rest": 4}, "states_at_the_fermi_level_per_eV_per_atom_of_its_element": {"Sc 3d": 1.08, "Ga 4s": 0.013, "Ga 4p": 0.29}}, "structure": {"origin_choice": 2, "cell": {"a": 3.963, "c": 20.268}, "sites": [["Sc", "8e", 0, 0.25, 0.0691], ["Ga", "8e", 0, 0.25, 0.2101]], "relaxed_in": "r²SCAN", "starting_structure": "a calculated one from the Alexandria database"}, "ground_state": {"method": "r²SCAN", "program": "our DFT code", "energy_above_hull_meV_per_atom": 0, "magnetic_order": "none"}, "notes_on_the_results": {"notes": ["Within 1.5 eV of the Fermi level the density of states, per eV and atom and averaged over about 0.1 eV, is highest (1.06) at −0.95 eV. It stays above half of that from −1.83 to +1.03 eV, which reaches beyond those 1.5 eV. Within 1.5 eV of the Fermi level it is lowest (0.47) at the upper end of that range."]}, "run_times": {"this_property": ["Our DFT code, r²SCAN single point with density of states (8 atoms, 9×9×9 k-mesh, 17×17×17 k-mesh for the density of states): 13 s on 16 vCPUs (AMD EPYC)."]}}